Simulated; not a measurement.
{"formula": "PbTi3O7", "space_group": "P2_1/m", "property": "point defect", "of": {"defect": "interstitial Ti"}, "method": {"name": "r²SCAN supercell at one k-point, searched from several starting structures in PBEsol, relaxed in VASP, given its energies by single points in our DFT code, corrected for its size, and set against HSE06's band edges", "program": "VASP 6.6.1 for the supercells' structures, with our DFT code for their energies, our DFT code for the band edges and the permittivity, and pydefect 0.10.1 for the correction", "known_error": "This sort of defect wasn't checked systematically, but donors' levels deeper than 0.1 eV were 0.4 eV from measured ones on average, and anion vacancies' 0.6 eV; formation energies were 0.5 eV off for Schottky and Frenkel pairs, nearly all in halides, and a like calculation of neutral oxygen vacancies was 0.8 eV off. All those tests but the oxygen vacancies' had VASP's energies for the supercells, and not our DFT code's. The cells weren't relaxed again in our DFT code, which would usually change the energies only slightly. A capture's relaxation and emission peak are more sensitive to that."}, "notes": ["Charges from +4 to 0 were calculated, in a supercell of 88 atoms whose images lie 10.1 Å apart. There, at one mean-value k-point, away from Γ, VASP relaxed 13 defect structures with PBEsol, and then, with r²SCAN, the best at each charge that the defect held. A relaxation stops, often at its first step in the second functional, once it is predicted to gain under 4 meV more in the first or 8 meV in the second, and that gain is counted. One that runs out of steps may have up to 50 meV left. The size correction (after Kumagai and Oba) uses a static permittivity of 32 to 65 by axis.", "Where Ti has a partly filled d or f shell, its levels are less sure, since r²SCAN misplaces such a shell.", "The remaining notes are on the crystal's structure and ground state.", "The gap in r²SCAN is typically 20 to 30% too narrow, by our tests."], "values": {"host_band_gap_eV": 3.31, "stable_charges": [4, 3, 2, 1], "further_charges_may_be_stable": true, "transition_levels": [{"charges": "+4/+3", "above_valence_band_eV": 2.88, "below_conduction_band_eV": 0.44, "kind": "electron localised at the defect"}, {"charges": "+3/+2", "above_valence_band_eV": null, "below_conduction_band_eV": null}, {"charges": "+2/+1", "above_valence_band_eV": null, "below_conduction_band_eV": null}], "formation_energy_with_fermi_level_at_valence_band_top_eV": {"+4": -7.07, "+3": -4.18, "+2": -1.27, "+1": null}, "formation_energy_with_fermi_level_in_mid_gap_eV": -0.44, "growth_for_these_energies": {"favours_the_defect": "most", "chemical_potentials_from_elements_at_0_K_eV": {"Ti": -4.31}, "in_equilibrium_with": ["elemental Pb", "solid TiO₂ from the Materials Project"]}, "opposite_growth": {"chemical_potentials_from_elements_at_0_K_eV": {"Ti": -7.82}, "in_equilibrium_with": ["O₂ gas at 1000 K and 1 bar", "solid PbTiO₃ from the Materials Project"], "adds_to_formation_energy_eV": 3.51}, "unpaired_electrons": {"+4": 0, "+3": 1, "+2": 0}, "capture_of_a_carrier": {"charge_before": 3, "captures": "hole", "zero_phonon_line_eV": 2.88, "relaxation_energy_eV": 0.67, "mean_phonon_energy_meV": 86, "huang_rhys_factor": 7.8, "classical_barrier_to_nonradiative_capture_eV": 1.82, "emission_peak_if_radiative_eV": 2.21, "emission_width_at_300_K_eV": 0.59}}, "structure": {"cell": {"a": 6.608, "b": 3.805, "c": 10.756, "beta": 98.2}, "sites": [["Pb", "2e", 0.0043, 0.25, 0.1503], ["Ti", "2e", 0.2537, 0.25, 0.6553], ["Ti", "2e", 0.5516, 0.25, 0.8986], ["Ti", "2e", 0.6942, 0.25, 0.5653], ["O", "2e", 0.2505, 0.25, 0.8237], ["O", "2e", 0.3556, 0.25, 0.4788], ["O", "2e", 0.4739, 0.25, 0.0732], ["O", "2e", 0.566, 0.25, 0.7143], ["O", "2e", 0.7444, 0.25, 0.383], ["O", "2e", 0.8324, 0.25, 0.9443], ["O", "2e", 0.9552, 0.25, 0.6291]], "relaxed_in": "r²SCAN", "starting_structure": "a calculated one from the Materials Project"}, "ground_state": {"method": "r²SCAN", "program": "our DFT code", "energy_above_hull_meV_per_atom": 0, "magnetic_order": "none"}, "notes_on_the_results": {"notes": ["Aligned by the mean electrostatic potential, HSE06's valence-band top lies 0.42 eV below r²SCAN's, and its conduction-band bottom 0.55 eV above r²SCAN's, whose gap is 2.35 eV with the supercell's settings. These values leave out spin–orbit coupling, which hardly changes the ground state's gap. Unless it is said below, a deep level stays put while those edges move, so its depth changes by that edge's shift.", "The formation energies and levels are from single points in our DFT code with r²SCAN, at the same k-point, on the structures that VASP relaxed: the perfect cell's and the defect's at charges of +4, +3, +2, +1 and 0, and also as the trapped electron distorts it. The elements' energies are our DFT code's too, as the chemical potentials are. The structures, the spins, the orbitals that decide which states count, the band masses and the relaxation that follows a capture are VASP's. So are r²SCAN's own gap and band edges above, and the energy by which the perfect crystal traps a carrier, which therefore compares only roughly with the energies here.", "At the level (+4/+3) the electron is localised on a single Ti (one with 6 O neighbours). Its energy is taken from the orbital that it fills, in the distorted cell with that orbital empty, since r²SCAN would spread it out, and moves with the conduction-band bottom from r²SCAN to HSE06. The level (+3/+2) isn't settled, since if the localised electron comes out too deep, it comes out too near the conduction band. The crossing (+4/+2) doesn't depend on that, and lies 2.90 eV above the valence-band top. The level (+2/+1) isn't settled: at a charge of +1, its electron might trap itself in so polar a crystal, and no distortion that would trap it was calculated. It isn't known whether the defect can turn negative.", "At a charge of +4, it has 5 O at 1.84 to 2.07 Å, and 3 Pb atoms have moved 0.6 to 0.7 Å away from it. At a charge of +2, it has 5 O at 1.88 to 2.07 Å. At a charge of +3 the defect has the localised electron. 66% of its orbital is on one Ti, with 16% in all on two more Ti nearby. The first Ti's 6 bonds to O, of 1.90 to 2.09 Å, lengthen by between 0.02 and 0.11 Å.", "From its element at 0 K, whatever else that would form, it costs 4.31 eV less.", "At a charge of +3 the defect can capture a hole from the valence-band top, which frees 2.88 eV. The atoms then move, by 1.3 amu^½ Å in mass-weighted distance, and give 0.67 eV to phonons, so the emission peaks at 2.21 eV. Of that relaxation, 0.34 eV is the correction for the cell's size, mostly for the ions' polarisation beyond it. The motion and its forces are only those within the cell. By the forces that set off that motion, the phonons' mean energy is 86 meV, and so the Huang–Rhys factor is 7.8. That makes the band 0.57 eV wide at half its height in the cold, and 0.59 eV at 300 K. The two states' parabolas cross 1.8 eV up, which is the classical barrier to capture without light. Any error in HSE06's gap passes into these energies. Stiff modes rule the phonons' mean energy, so the Huang–Rhys factor is a lower bound. The hole is taken from its band's edge, though by this method it first traps itself in this crystal, by 0.41 eV, which would lower the zero-phonon line by as much. In our tests in GaN, this method's emission peaks were 0.15 to 0.9 eV too low.", "These further numbers aren't settled. States at a charge of +1 and 0 aren't counted, since this method can't put a further, loosely held electron on the same footing as the trapped first one. If they are counted, then by r²SCAN's own states, at +4, +3, +2, +1 and 0, without the trapped one, (+2/+1) lies 0.20 eV below the conduction-band bottom, and (+1/0) lies 0.06 eV below the conduction-band bottom. A carrier in a wide orbital is counted from its band edge there, and moves with it from r²SCAN to HSE06. The energy of so spread an electron depends on the cell. At its one k-point, the perfect crystal's lowest empty level lies 0.01 eV above the conduction-band bottom.", "By this method an electron also traps itself in the perfect crystal, by perhaps 0.26 eV, so no more than the rest of its depth binds it to the defect. Whether a charge more negative than +1 is stable isn't known, since that turns on an energy that this method can't give.", "These numbers aren't settled, and are only for information. With the Fermi level at the valence-band top, the formation energy came out at 1.97 eV or less at a charge of +1 and 5.27 eV or less at 0. A bound isn't a run's energy, but that of the next charge with a weakly bound carrier added. Counted from the valence-band top, the runs put the level (+3/+2) at 2.91 eV.", "O₂ is taken as no richer than at 1000 K and 1 bar, and all else is at 0 K. With the Fermi level less than 1.77 eV above the valence-band top its energy is below zero, so it would form until it had pushed the Fermi level back.", "The charge +3 is stable by only 0.01 eV, which is within this method's error, so it may not be stable at all. Only its likeliest places were calculated, so a lower one may have been missed. Only the nearest neighbours are listed, so longer bonds may be left out. In such a compound of Pb and Ti, HSE06's gap may be too wide as well as too narrow, and the levels' depths err with it. The edges' error also passes into the formation energies of charged states, and of those with a shallow or localised carrier."]}, "run_times": {"this_property": ["Our DFT code, r²SCAN single point, 8 runs: from 9 s (22 atoms, 36 k-points) to 1.9 min (89 atoms, 1 k-point, spin-polarised, charged cell) on 4 vCPUs, summing to 7.1 min.", "Our DFT code, HSE06 single point with band energies (22 atoms, 36 k-points, bands at 5 k-points): 2.2 min on 16 vCPUs (AMD EPYC).", "Our DFT code, r²SCAN single point with band energies, 2 runs (22 atoms, 80 k-points): 13 s (bands at 4 k-points) and 28 s (bands at 14 k-points) on 4 vCPUs.", "Our DFT code, r²SCAN DFPT Γ-point phonons, permittivity and Born charges with their ground state (22 atoms, 60 k-points, further k-points of its own for the field's response): 64 s on 16 vCPUs (AMD EPYC).", "pydefect, finite-size charge corrections, 21 runs: 2 to 6 s each on 4 vCPUs, summing to 57 s.", "Its runs, timed or not, include those on the perfect crystal, and any on an element, but not those behind its hull of competing phases."]}}